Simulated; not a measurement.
{"guest": "Mo", "face": "C54-TiSi₂(111)", "about": "Mo in place of Ti, from the face inwards. That bears on whether it gathers at the face of a growing film of TiSi2, or is buried in it. The face was cut from the crystal with a = 4.81, b = 8.27, c = 8.54 Å, with Si outermost.", "method": "Plane-wave PAW DFT in VASP 6.6.1, with its usual datasets at 450 eV. rev-vdW-DF2 made the structures, from the proposals of the learned potential PET-MAD. RPBE, BEEF-vdW and r²SCAN+rVV10 are single points on those, with all lengths scaled to each one's own lattice. The face is an ideal one, in a small cell with no other defect, and energies are electronic unless they say otherwise. The slab is Ti18Si36, 10.6 Å thick with its lowest 15 atoms held, in a cell of 0.68 nm² by 24.4 Å. Its k-mesh is 3×2 shifted for structures and 5×4 shifted for energies, which are extrapolated from a Gaussian smearing of 0.2 eV, and have a dipole correction. The slab's runs have no spin, and each state was tested for a magnet from one start in rev-vdW-DF2. As the clean slab relaxed, an atom moved by 1.07 Å from the ideal cut. Against rev-vdW-DF2's, lengths are +0.7% in RPBE, -0.1% in BEEF-vdW, -0.4% in r²SCAN+rVV10. The guest is counted from solid Mo, and the atom that it replaces from solid Ti, which needn't be in equilibrium with this compound.", "search": "One Ti atom was replaced in each of 3 of its planes. At each site, PET-MAD relaxed 32 starts up to 1.5 Å off the site, and DFT the lowest one or two that stayed within 2.4 Å of it and left the other atoms on theirs. Any structure in which whole planes of the film had slid was set aside, even if lower, since these values are for the unfaulted film. The guest may be lower between the atoms, on top of the face, or where a neighbour has filled the site, none of which is sought here, and nor is any barrier.", "known_errors": ["Our check against measurements, mostly quoted ones, had only lone atoms in pure metals, with no halogen and only two on a lattice site. It added the interstitials' zero-point energies. For the deepest H's energy against the enthalpy of solution in the bulk, in 14 cases (H), rev-vdW-DF2 was off by a mean 0.11 eV (24% of their mean size), and by 21% in the changes between them, which met our mark. The first figure is 42% in RPBE, 52% in BEEF-vdW and 23% in r²SCAN+rVV10. For the face's state against the deepest, beside the enthalpy of segregation, in 15 cases (C, S, Si and H), rev-vdW-DF2 was off by a mean 0.29 eV (23% of their mean size), and by 56% in the changes between them, which missed our mark. The first figure is 25% in RPBE, 25% in BEEF-vdW and 30% in r²SCAN+rVV10. Those on a lattice site were off by 0.70 eV (50%) and 0.75 eV (79%), against measurements that we had marked beforehand as weak.", "In random samples, the differences between a case's states and tops moved by a mean 0.01 eV (1% of their mean size) and at most 0.10 eV, in 174 cases, with two more k-points each way in rev-vdW-DF2. Lone atoms' formation energies then moved by a mean 0.01 eV (1% of their mean size) and at most 0.14 eV, in 171 cases. The Bader charges' grid wasn't tested.", "Our DFT code, a second code with its own datasets, differed on the energies between states and tops by a mean 0.02 eV (1% of their mean size) and at most 0.14 eV, in 122 cases, and in r²SCAN+rVV10 by a mean 0.02 eV (1% of their mean size) and at most 0.15 eV, in 122 cases. It didn't repeat the formation energies.", "On lattice sites, a larger slab moved those differences in rev-vdW-DF2 by a mean 0.11 eV (13% of their mean size) and at most 0.53 eV, in 18 cases, and the formation energies by a mean 0.09 eV (5% of their mean size) and at most 0.59 eV, in 20 cases.", "Between the atoms, a larger slab moved those differences in rev-vdW-DF2 by a mean 0.08 eV (4% of their mean size) and at most 0.37 eV, in 9 cases, and the formation energies by a mean 0.05 eV (4% of their mean size) and at most 0.20 eV, in 9 cases.", "With three times the starts, on the same potential, 1 of 119 states and 1 of 15 tops were new or over 0.05 eV lower."], "sites": [{"site_under_the_outermost_atoms_Å": 1.0, "the_guest_lies": "in the site", "formation_energy_eV": {"rev-vdW-DF2": 0.37, "RPBE": 0.26, "BEEF-vdW": 0.3, "r²SCAN+rVV10": 0.35, "range": "0.11 eV, 34% of their mean size", "signs": "agree"}, "energy_over_that_at_4.7_Å_eV": {"rev-vdW-DF2": -0.02, "RPBE": -0.03, "BEEF-vdW": 0.0, "r²SCAN+rVV10": -0.02, "range": "0.03 eV, of values near zero", "signs": "too near zero to tell"}, "in_rev-vdW-DF2": {"move_off_the_site_Å": 0.13, "height_over_the_clean_face's_outermost_atoms_Å": -1.1, "nearest_neighbours_Å": {"Si": [2.48, 2.48, 2.53, 2.56, 2.62, 2.64, 2.7, 2.77]}, "bader_charge_e": 0.07, "largest_move_of_a_film_atom_Å": 0.09, "it_and_its_neighbours_Å": "Mo 0.00 0.00 -1.10; Si -0.89 -1.02 -3.18; Si -1.59 -1.82 -0.57; Si -1.56 1.68 -0.02; Si 2.27 1.09 -0.62; Si 0.76 0.94 -3.42; Si 2.03 -1.26 0.01; Si 2.17 -1.00 -2.35; Si -1.51 1.94 -2.37"}}, {"site_under_the_outermost_atoms_Å": 1.8, "the_guest_lies": "in the site", "formation_energy_eV": {"rev-vdW-DF2": 0.74, "RPBE": 0.67, "BEEF-vdW": 0.66, "r²SCAN+rVV10": 0.8, "range": "0.14 eV, 20% of their mean size", "signs": "agree"}, "energy_over_that_at_4.7_Å_eV": {"rev-vdW-DF2": 0.35, "RPBE": 0.37, "BEEF-vdW": 0.36, "r²SCAN+rVV10": 0.43, "range": "0.08 eV, 21% of their mean size", "signs": "agree"}, "in_rev-vdW-DF2": {"move_off_the_site_Å": 0.17, "height_over_the_clean_face's_outermost_atoms_Å": -1.93, "nearest_neighbours_Å": {"Si": [2.55, 2.55, 2.57, 2.66, 2.7, 2.73, 2.75, 2.75, 2.92]}, "bader_charge_e": 0.2, "largest_move_of_a_film_atom_Å": 0.2, "it_and_its_neighbours_Å": "Mo 0.00 0.00 -1.93; Si -0.01 -2.07 -3.42; Si -2.32 -0.98 -2.31; Si 1.59 1.98 -2.33; Si 1.46 -1.79 -0.61; Si -2.15 1.01 -0.65; Si 0.77 0.86 -4.40; Si 2.25 -1.02 -3.12; Si -1.50 1.96 -3.15; Si 1.40 1.63 0.04"}}, {"site_under_the_outermost_atoms_Å": 4.7, "the_guest_lies": "in the site", "formation_energy_eV": {"rev-vdW-DF2": 0.39, "RPBE": 0.3, "BEEF-vdW": 0.3, "r²SCAN+rVV10": 0.37, "range": "0.09 eV, 26% of their mean size", "signs": "agree"}, "in_rev-vdW-DF2": {"move_off_the_site_Å": 0.02, "height_over_the_clean_face's_outermost_atoms_Å": -4.7, "nearest_neighbours_Å": {"Si": [2.54, 2.56, 2.57, 2.59, 2.62, 2.74, 2.76, 2.78, 2.78, 2.81]}, "bader_charge_e": 0.14, "largest_move_of_a_film_atom_Å": 0.05, "it_and_its_neighbours_Å": "Mo 0.00 0.00 -4.70; Si 2.36 0.91 -4.40; Si -0.80 -1.00 -6.92; Si 0.06 2.04 -3.15; Si -1.54 -2.06 -4.37; Si -0.73 -0.92 -2.36; Si -2.21 1.00 -3.42; Si -1.49 1.94 -5.97; Si 2.25 -1.03 -5.98; Si 0.83 0.93 -7.19; Si 1.55 -1.97 -3.42"}}], "run_times": ["rev-vdW-DF2 single points on a crystal at several volumes in VASP, 3 runs (1 to 6 atoms): 353 to 784 s each on 16 vCPUs (AMD EPYC).", "RPBE single points on a crystal at several volumes in VASP, 3 runs (1 to 6 atoms): 25 to 281 s each on 16 vCPUs (AMD EPYC).", "BEEF-vdW single points on a crystal at several volumes in VASP, 3 runs (1 to 6 atoms): 420 to 917 s each on 16 vCPUs (AMD EPYC).", "r²SCAN+rVV10 single points on a crystal at several volumes in VASP, 3 runs (1 to 6 atoms): 94 to 1,004 s each on 16 vCPUs (AMD EPYC).", "a search with the learned potential PET-MAD, 4 runs (54 atoms): 37 to 63 s each on 16 vCPUs (AMD EPYC, Intel Xeon).", "rev-vdW-DF2 relaxation of a slab in VASP, with the learned potential PET-MAD choosing the steps, 5 runs (54 atoms): 369 to 732 s each on 16 vCPUs (AMD EPYC, Intel Xeon).", "rev-vdW-DF2 single point on a slab in VASP, with Bader's charges by critic2, 4 runs (54 atoms): 515 to 646 s each on 16 vCPUs (AMD EPYC, Intel Xeon).", "RPBE, BEEF-vdW and r²SCAN+rVV10 single points on a slab in VASP, 4 runs (54 atoms): 1,650 to 7,045 s each on 16 vCPUs (AMD EPYC, Intel Xeon).", "rev-vdW-DF2 test for spin in VASP, 4 runs (54 atoms): 675 to 1,102 s each on 16 vCPUs (AMD EPYC)."]}